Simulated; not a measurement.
{"formula": "RbKNaBi", "space_group": "P6_3mc", "property": "electric field gradients and quadrupole couplings", "method": {"name": "r²SCAN+rVV10", "program": "dft", "known_error": "In our tests on 74 crystals, 83 quadrupole couplings of various elements lay typically 10% from the measured ones, and within 25% four times in five, though small ones can be far off."}, "notes": ["The gradients are for atoms at rest. Vzz is the tensor's principal value of largest size. A coupling is the size of eQVzz/h, for the isotope's tabulated quadrupole moment Q (Stone, IAEA, INDC(NDS)-0833, 2021, and for Bi arXiv:2503.19488). The gradients are calculated with harder PAW data than usual, which can change the gradients at elements other than Bi by about a tenth.", "Spin–orbit coupling is left out, which can move the gradients at and beside Bi. In our tests it moved some heavy elements' by next to nothing, and Bi's in Bi₂Se₃ by over half.", "The remaining notes are on the crystal's structure and ground state.", "Without spin–orbit coupling, the gap in r²SCAN+rVV10 of a compound of Pb, Bi or Po can be far wider than the real one, as it is in PbTe and Bi₂Te₃.", "With spin–orbit coupling a gap in r²SCAN+rVV10 is usually too narrow, so it needn't be nearer the real one than the gap without."], "values": {"sites": {"Rb": {"Vzz_1e21_V_per_m2": -1.69, "asymmetry": 0.0, "isotope": "87Rb", "quadrupole_coupling_size_MHz": 5.45, "highest_NQR_line_MHz": 2.72}, "K": {"Vzz_1e21_V_per_m2": -0.42, "asymmetry": 0.0, "isotope": "39K", "quadrupole_coupling_size_MHz": 0.611, "highest_NQR_line_MHz": 0.306}, "Na": {"Vzz_1e21_V_per_m2": 1.66, "asymmetry": 0.0, "isotope": "23Na", "quadrupole_coupling_size_MHz": 4.17, "highest_NQR_line_MHz": 2.08}, "Bi": {"Vzz_1e21_V_per_m2": 0.41, "asymmetry": 0.0, "Vzz_axis": "along c", "isotope": "209Bi", "quadrupole_coupling_size_MHz": 4.2, "highest_NQR_line_MHz": 0.7}}}, "structure": {"cell": {"a": 5.735, "c": 11.432}, "sites": [["Rb", "2b", "1/3", "2/3", 0], ["K", "2b", "1/3", "2/3", 0.3282], ["Na", "2a", 0, 0, 0.1701], ["Bi", "2b", "1/3", "2/3", 0.6665]], "relaxed_in": "r²SCAN+rVV10", "starting_structure": "a calculated one from the Open Quantum Materials Database"}, "ground_state": {"method": "r²SCAN+rVV10", "program": "dft", "energy_above_hull_meV_per_atom": 6, "magnetic_order": "none"}, "notes_on_the_results": {"notes": ["By Löwdin's projections, Bi's p orbital along the axis of Vzz holds 1.58 electrons, and the two across it 1.57 each on average. These counts move charge from anions to cations, so they compare only between sites with like neighbours, and to about 0.03 electron. In our tests an imbalance of under 0.2 electron followed the gradient poorly."]}, "run_times": {"this_property": ["r²SCAN+rVV10 single point with electric field gradients (8 atoms, 196 k-points, 800 eV cutoff): 96 s on 4 vCPUs (Intel Xeon).", "r²SCAN+rVV10 single point (8 atoms, 196 k-points): 22 s on 4 vCPUs (Intel Xeon).", "Together these used 7.9 vCPU-minutes."]}}